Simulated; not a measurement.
{"formula": "Na2Ti2As2O", "space_group": "I4/mmm", "property": "sound speeds, the Debye temperature, and rough estimates of the thermal conductivity", "method": {"name": "Christoffel's equation for sound, starting from the crystal as relaxed in revPBE+D3", "program": "dft", "run_in": "revPBE+D3", "by_quantity": ["Debye temperature, longitudinal speed of sound, transverse speed of sound: revPBE+D3, from the elastic constants"], "in_general": "The elastic constants, from strained cells in the ground state's own method, give the speeds and the Debye temperature. Cahill's model gives the conductivity of a glass, and Slack's formula a rough one for the crystal, with no scattering calculated and the anharmonicity guessed from Poisson's ratio. In our test on 51 measured crystals, with r²SCAN's elastic constants, Slack's was typically off by a factor of 2.6, either way. The ground state's own program gives the stresses. Our own scripts fit the elastic constants to them, and apply the published formulas.", "caveats": ["The ground state's runs didn't search the filling of the open d or f shell, so a state of lower energy, perhaps with a gap, may have been missed."]}, "values": {"longitudinal_sound_speed_of_a_polycrystal_in_km/s": 5.54, "shear_sound_speed_of_a_polycrystal_in_km/s": 3.12, "Debye_mean_of_the_sound_speeds_in_km/s": 3.35, "highest_sound_speed_in_any_direction_in_km/s": 6.89, "lowest_sound_speed_in_any_direction_in_km/s": 2.33, "acoustic_impedance_of_a_polycrystal_in_MRayl": 23.8, "Debye_temperature_from_the_elastic_constants_in_K": 387, "least_lattice_thermal_conductivity_at_300_K_by_Cahill's_model_in_W/(m_K)": 0.88, "lattice_thermal_conductivity_at_300_K_by_Slack's_formula_in_W/(m_K)": 7.5}, "structure": {"cell": {"a": 4.014, "c": 14.783}, "sites": [["Na", "4e", 0, 0, 0.1827], ["Ti", "4c", 0, 0.5, 0], ["As", "4e", 0, 0, 0.3785], ["O", "2a", 0, 0, 0]], "relaxed_in": "revPBE+D3", "starting_structure": "a calculated one from the Materials Project"}, "notes_on_the_results": {"notes": ["Sound, from the elastic constants by the DFT code's revPBE+D3: in a polycrystal 5.54 km/s lengthwise and 3.12 in shear, from a bulk modulus of 76.0 GPa, a shear modulus of 41.6 GPa and a density of 4.29 g/cm³. Its acoustic impedance is 23.8 MRayl.", "The three waves' speeds in km/s are 6.46, 4.20 and 2.33 along a; 5.01, 2.33 and 2.33 along c. Over all directions they range from 2.33 to 6.89.", "Debye temperature: 387 K, from a mean speed of 3.35 km/s, which is over the single crystal's directions and weights the slowest waves most.", "Cahill's model gives 0.88 W/(m K) at 300 K for the conductivity that its lattice would have as a glass, which is roughly the least that it could have.", "Slack's formula gives 7.5 W/(m K) at 300 K, for 7 atoms in the primitive cell and a Grüneisen parameter of 1.59, which is only guessed from Poisson's ratio, 0.27. No scattering of phonons was calculated."]}, "run_times": {"this_calculation": ["revPBE+D3 relaxation in a fixed cell for the elastic constants, 9 runs (28 atoms, 6×6×6 k-mesh, spin-polarised): from 1.9 min to 9.0 min (both of those: 4 steps) on 16 vCPUs, summing to 40 min."]}}